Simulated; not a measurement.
{"formula": "Sr2LaAg6", "space_group": "P6/mmm", "property": "plasma frequency and Fermi velocity", "method": {"name": "r²SCAN", "program": "The DFT code and BoltzTraP2 26.3.1", "known_error": "In our tests on 28 metals, its plasma frequencies missed the measured ones by 13% in the median and were mostly too high, most of all in the magnets Fe and FeSn, at 1.7 and 2.6 times the measured."}, "notes": ["The sums over the Fermi surface are at 300 K, without spin–orbit coupling. The plasma frequency is Drude's, unscreened. All electrons are taken to have one mean free path λ, which isn't calculated. Correlations that make electrons heavier are left out."], "caution": "Some of these results are doubtful; see the notes after them.", "values": {"plasma_frequency_eV": 3.73, "rms_fermi_velocity_1e5_m_per_s": 5.1, "resistivity_times_mean_free_path_1e-16_ohm_m2": 19.8, "lowest_plasma_frequency_eV": 3.15, "highest_plasma_frequency_eV": 3.98, "resistivity_times_mean_free_path_along_best_axis_1e-16_ohm_m2": 17.9, "resistivity_times_mean_free_path_along_worst_axis_1e-16_ohm_m2": 24.8}, "structure": {"cell": {"a": 8.27, "c": 3.944}, "sites": [["Sr", "2c", "1/3", "2/3", 0], ["La", "1a", 0, 0, 0], ["Ag", "6k", 0.332, 0, 0.5]], "relaxed_in": "r²SCAN", "starting_structure": "a calculated one from the Alexandria database"}, "ground_state": {"method": "r²SCAN", "program": "dft", "energy_above_hull_meV_per_atom": 22, "magnetic_order": "none"}, "notes_on_the_results": {"notes": ["The plasma frequency is 3.98 eV in the ab plane and 3.15 along c, with a root mean square of 3.73. On their own k-mesh, these sums have 0.53 states per eV and atom at the Fermi level.", "The resistivity times λ is 17.9 × 10⁻¹⁶ Ω m² in the ab plane and 24.8 along c, with a harmonic mean of 19.8.", "A check of the slopes at some points suggests that the interpolation makes the plasma frequency about 3% too low."]}, "run_times": {"this_property": ["r²SCAN single point with band energies (9 atoms, 250 k-points, bands at 49 k-points): 17 s on 4 vCPUs (AMD EPYC).", "r²SCAN single point with band energies, 25 runs (9 atoms, 250 k-points): from 9 s (bands at 90 k-points) to 27 s (bands at 902 k-points) on 16 vCPUs (AMD EPYC), summing to 8.9 min.", "BoltzTraP2, band interpolation and Boltzmann transport, 5 runs (9 atoms): from 6 s (7 bands, 49 irreducible k-points) to 18 s (7 bands, 1,248 irreducible k-points) on 4 vCPUs (AMD EPYC), summing to 55 s.", "BoltzTraP2, band interpolation and Boltzmann transport, 2 runs (9 atoms, 7 bands): 73 s (3,400 irreducible k-points) and 12 min (9,024 irreducible k-points) on 32 vCPUs.", "Together these used 9.3 vCPU-hours."]}}